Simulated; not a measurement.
{"formula": "Rb3K2PuO6", "space_group": "C2/m", "property": "band gap", "method": {"name": "HSE06, without phonons or spin–orbit coupling", "program": "dft", "known_error": "We have no test on such magnets, and in our tests on four magnetic dioxides of actinides HSE06 missed the measured gap by 0.3 eV on average."}, "notes": ["The least direct gap is taken within one spin.", "Spin–orbit coupling, which is left out, splits a partly filled f shell, and may change this gap markedly.", "Coordinates of k are in the reciprocal axes of the conventional cell.", "The remaining notes are on the crystal's structure and ground state.", "A partly filled 5f shell has several states in r²SCAN, and a calculation can end in one that is up to 0.1 eV per atom above the lowest, with another gap and another ranking of the magnetic orders.", "r²SCAN puts the filled 5f levels of plutonium too high and the empty ones too low, so the real gap may be much wider than r²SCAN's, as it was by 1.5 to 2 eV in our tests of three dioxides.", "r²SCAN can choose the wrong magnetic order, or give one to a crystal that really has none."], "caution": "The crystal's structure or ground state is in some doubt; see the notes after the results.", "values": {"band_gap_eV": 3.53, "gap_type": "indirect, but nearly direct", "valence_top_at": "zone-boundary point k = (0.5, 0.5, −0.5)", "conduction_bottom_at": "Γ", "least_direct_gap_eV": 3.54, "least_direct_gap_at": "zone-boundary point k = (0, 1, 0)", "band_gap_with_spin_orbit_eV": null}, "structure": {"cell": {"a": 6.551, "b": 11.216, "c": 6.582, "beta": 109.2}, "sites": [["Rb", "2a", 0, 0, 0], ["Rb", "4g", 0, 0.3257, 0], ["K", "4h", 0, 0.1656, 0.5], ["Pu", "2d", 0, 0.5, 0.5], ["O", "4i", 0.3133, 0, 0.691], ["O", "8j", 0.1895, 0.3726, 0.6878]], "relaxed_in": "r²SCAN", "starting_structure": "a calculated one from the Alexandria database"}, "ground_state": {"method": "r²SCAN", "program": "dft", "energy_above_hull_meV_per_atom": 0, "band_gap_eV": 2.36, "band_gap_with_spin_orbit_eV": 1.76, "magnetic_order": "ferromagnetic", "kind_of_order_is_decided_in_this_method": false}, "notes_on_the_results": {"notes": ["Both edges belong to the majority spin.", "HSE06 with spin–orbit coupling isn't set up here for magnets. The change that the coupling makes in r²SCAN would leave a gap of 2.94 eV, but what it does to this partly filled shell there needn't hold in HSE06.", "The remaining notes are on the crystal's structure and ground state.", "The ground state's moments on plutonium are the spins alone, without the orbital moments that spin–orbit coupling brings. The real moments on plutonium, and their order, may be quite different, or they may vanish.", "The magnetic order is undecided, since the lowest states are too close to rank with confidence."]}, "run_times": {"this_property": ["HSE06 single point with band energies, 2 runs (12 atoms, 36 k-points, bands at 5 k-points, spin-polarised): 2.0 to 3.8 min each on 16 vCPUs (AMD EPYC).", "PBEsol+U single point, 2 runs (12 atoms, 18 k-points, spin-polarised): 13 to 15 s each on 4 vCPUs (Intel Xeon).", "PBEsol+U search for the lowest filling of the orbitals (12 atoms, 18 k-points, spin-polarised, light settings): 66 s on 4 vCPUs (Intel Xeon).", "Together these used 98 vCPU-minutes."]}}